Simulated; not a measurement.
{"formula": "NdRh2B2C", "space_group": "I4/mmm", "property": "surface energy and work function", "of": {"face": "(0 0 1)", "terminations": ["NdC, with B at 1.50 Å beneath it as cut", "B, with 2 Rh at 1.07 Å beneath it as cut"]}, "method": {"name": "r²SCAN on a slab", "program": "our DFT code", "known_error": "In our r²SCAN tests, work functions were 0.2 eV too low on average and up to 0.7 (37 faces of 16 crystals), and five elements' mean surface energies within 21% of measurement; compounds' are untested."}, "notes": ["The surface stress is rough: in our test on one face of a metal, it went from 0.8 to 1.9 N/m with the mesh and the thickness.", "The cut breaks 27.1 Nd–Rh (3.21 Å) and 6.8 B–C (1.50 Å) bonds per nm², besides 33.9 Nd–B (3.10 to 3.65 Å) contacts, for the two new faces together.", "The slab's two sides differ, so its energy and stress are their means, and any pair of numbers is in the order of the terminations.", "The slab is bare and stoichiometric. A learned potential (PET-OMat) chose its cut and starting positions, from which r²SCAN relaxed it, with its middle held. A reconstruction may have been missed, and no other thickness was tried.", "The remaining notes are on the crystal's structure and ground state.", "Nd is calculated as trivalent, with its 4f electrons held in the core, so their moment and levels are left out. Its PAW file is pslibrary's, regenerated with an added f projector that was set by agreement with VASP."], "structure": {"cell": {"a": 3.842, "c": 10.289}, "sites": [["Nd", "2a", 0, 0, 0], ["Rh", "4d", 0, 0.5, 0.25], ["B", "4e", 0, 0, 0.3543], ["C", "2b", 0, 0, 0.5]], "relaxed_in": "r²SCAN", "starting_structure": "a calculated one from the Materials Project", "slab": {"atoms": 18, "thickness_A": 15.4, "surface_cell": {"a": 3.84, "b": 3.84, "gamma": 90.0}}}, "values": {"mean_surface_energy_J_per_m2": 1.95, "work_function_eV": [3.13, 5.57], "mean_tensile_surface_stress_averaged_over_directions_N_per_m": 1.4, "outer_atoms_move_out_from_slab_middle_A": [{"Nd": -0.03, "C": 0.06}, {"B": -0.4}]}, "ground_state": {"method": "r²SCAN", "program": "our DFT code", "energy_above_hull_meV_per_atom": 0, "magnetic_order_without_4f_moments": "none"}, "run_times": {"this_property": ["The learned potential PET-OMat, first guess at the structure, which DFT may not use (6 atoms): 11 s on 4 vCPUs (AMD EPYC).", "The learned potential PET-OMat, screening and relaxations of candidate slabs, 3 runs (at most 112 atoms): from 41 s (1 face) to 4.6 min (12 faces) on 16 vCPUs, summing to 6.2 min.", "Our DFT code, r²SCAN relaxation in a fixed cell, 4 runs (cell with vacuum): from 16 s (18 atoms, 100 k-points, 5 steps) to 58 s (48 atoms, 35 k-points, 6 steps) on 16 vCPUs (AMD EPYC), summing to 2.3 min.", "Our DFT code, r²SCAN single point, 5 runs: from 20 s (18 atoms, 225 k-points, cell with vacuum) to 86 s (48 atoms, 80 k-points, cell with vacuum) on 16 vCPUs (AMD EPYC), summing to 4.1 min.", "Our DFT code, r²SCAN single point, 3 runs (6 atoms): from 51 s (2,925 k-points) to 77 s (2,700 k-points) on 4 vCPUs (AMD EPYC), summing to 3.2 min.", "Together these used 3.6 vCPU-hours.", "These runs were for 4 cuts of its faces together."]}}